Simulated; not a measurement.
{"formula": "C4H2O4Pb", "space_group": "P2_1/c", "property": "one free layer's structure and bands, and the energy to peel it off the crystal", "method": {"name": "r²SCAN+rVV10, with HSE06 for the gap that is marked so", "program": "dft", "known_error": "In our tests its exfoliation energies lay within the wide scatter of measurements for three crystals and 35% under the one measurement for a fourth, the gaps of 11 monolayers were on average a fifth narrower than tunnelling spectra give on a substrate (which itself narrows them), and the ionisation energies of three dichalcogenides were within 0.15 eV of the usual values on a substrate, so that with the narrow gaps their affinities came out 0.4 to 0.6 eV too large, while wide-gap BN's ionisation energy was 1.5 eV too small. Those tests were all without HSE06."}, "notes": ["The layer's other figures leave out spin–orbit coupling.", "The shortest contact between the crystal's layers is H–O.", "The layer was relaxed with about 14 Å of vacuum between its images, keeping its symmetry, and wasn't tested for distortions or unstable vibrations. Its cell is converged to about 0.3% by its stress, with any steps made between relaxations in fixed cells.", "The space group and the ground state are the bulk crystal's, as are the sizes of the errors in the later notes, though their warnings about the method hold for the layer too.", "The remaining notes are on the crystal's structure and ground state.", "The gap in r²SCAN+rVV10 is typically 20 to 30% too narrow, by our tests."], "caution": "Some of these results are doubtful; see the notes after them.", "values": {"exfoliation_energy_meV_per_Å2": 20.1, "exfoliation_energy_meV_per_atom": 26, "layer_band_gap_eV": 3.62, "layer_gap_is_direct": true, "layer_valence_top_at": "Γ", "layer_conduction_bottom_at": "Γ", "layer_band_gap_hse06_eV": 4.63, "layer_band_gap_with_spin_orbit_eV": 3.55, "layer_ionisation_energy_eV": 6.27, "layer_electron_affinity_eV": 2.65, "layer_magnetic_order": "none", "layer_thickness_between_outermost_nuclei_Å": 9.47, "layer_strain_when_freed_percent": {"least": -0.6, "greatest": 0.6}, "layer_spacing_in_the_crystal_Å": 9.07, "shortest_contact_between_layers_Å": 2.31}, "structure": {"free_layer": {"layer_group_in_its_standard_setting": "p2_1/b11", "cell": {"a": 6.889, "b": 8.167, "gamma": 90.0}, "columns": ["element", "x", "y", "height_Å"], "atoms": [["Pb", 0.1701, 0.6408, -0.905], ["Pb", 0.3299, 0.1408, -0.905], ["Pb", 0.6701, 0.8592, 0.905], ["Pb", 0.8299, 0.3592, 0.905], ["H", 0.5618, 0.4615, -4.735], ["H", 0.9382, 0.9615, -4.735], ["H", 0.7039, 0.7151, -3.907], ["H", 0.7961, 0.2151, -3.907], ["H", 0.204, 0.7849, 3.907], ["H", 0.296, 0.2849, 3.907], ["H", 0.0618, 0.0385, 4.735], ["H", 0.4382, 0.5385, 4.735], ["C", 0.5528, 0.4935, -3.686], ["C", 0.9472, 0.9935, -3.686], ["C", 0.6298, 0.6324, -3.229], ["C", 0.8702, 0.1324, -3.229], ["C", 0.042, 0.8736, -2.799], ["C", 0.458, 0.3736, -2.799], ["C", 0.625, 0.6894, -1.809], ["C", 0.875, 0.1894, -1.809], ["C", 0.125, 0.8106, 1.809], ["C", 0.375, 0.3106, 1.809], ["C", 0.542, 0.6264, 2.799], ["C", 0.958, 0.1264, 2.799], ["C", 0.1298, 0.8676, 3.229], ["C", 0.3702, 0.3676, 3.229], ["C", 0.0528, 0.0065, 3.686], ["C", 0.4472, 0.5065, 3.686], ["O", 0.0868, 0.7347, -3.231], ["O", 0.4132, 0.2347, -3.231], ["O", 0.0707, 0.9147, -1.573], ["O", 0.4293, 0.4147, -1.573], ["O", 0.0198, 0.2747, -1.437], ["O", 0.4802, 0.7747, -1.437], ["O", 0.7318, 0.1629, -1.063], ["O", 0.7682, 0.6629, -1.063], ["O", 0.2318, 0.3371, 1.063], ["O", 0.2682, 0.8371, 1.063], ["O", 0.5198, 0.2253, 1.437], ["O", 0.9802, 0.7253, 1.437], ["O", 0.5707, 0.5853, 1.573], ["O", 0.9293, 0.0853, 1.573], ["O", 0.5868, 0.7653, 3.231], ["O", 0.9132, 0.2653, 3.231]], "relaxed_in": "r²SCAN+rVV10"}, "bulk_crystal": {"cell": {"a": 9.682, "b": 6.851, "c": 8.215, "beta": 110.54}, "sites": [["Pb", "4e", 0.0885, 0.185, 0.3969], ["H", "4e", 0.4342, 0.7238, 0.493], ["H", "4e", 0.516, 0.5681, 0.7763], ["C", "4e", 0.2022, 0.6356, 0.4053], ["C", "4e", 0.301, 0.0468, 0.259], ["C", "4e", 0.3559, 0.6412, 0.5336], ["C", "4e", 0.4021, 0.557, 0.6903], ["O", "4e", 0.1184, 0.721, 0.8951], ["O", "4e", 0.1643, 0.0081, 0.8006], ["O", "4e", 0.1656, 0.068, 0.1592], ["O", "4e", 0.3456, 0.1073, 0.4131]], "relaxed_in": "r²SCAN+rVV10", "starting_structure": "a measured one from the Crystallography Open Database"}}, "ground_state": {"method": "r²SCAN+rVV10", "program": "dft", "energy_above_hull_meV_per_atom": 207, "magnetic_order": "none"}, "notes_on_the_results": {"notes": ["Where the edges lie is less sure than the gap, since other valleys may come close.", "In HSE06, by the DFT code, at the same positions and without spin–orbit coupling, the layer's gap is 4.63 eV, direct or nearly so. The crystal's gap in HSE06 is 4.41 eV.", "In the DFT code's r²SCAN+rVV10, the layer's gap is 3.55 eV with spin–orbit coupling and 3.62 eV without."]}, "run_times": {"this_property": ["r²SCAN+rVV10 single point, 13 runs (44 atoms): from 7 s (36 k-points) to 13 s (12 k-points, cell with vacuum) on 16 vCPUs (AMD EPYC), summing to 2.4 min.", "r²SCAN+rVV10 relaxation in a fixed cell, 6 runs (44 atoms): from 23 s (12 k-points, cell with vacuum, 9 steps) to 38 s (12 k-points, cell with vacuum, 11 steps) on 16 vCPUs (AMD EPYC), summing to 3.1 min.", "r²SCAN+rVV10 single point with band energies, 4 runs (44 atoms, 12 k-points, cell with vacuum): from 18 s (bands at 12 k-points) to 32 s (bands at 39 k-points) on 16 vCPUs (AMD EPYC), summing to 1.7 min.", "HSE06 single point with band energies (44 atoms, 4 k-points, bands at 1 k-point, cell with vacuum): 31 s on 32 vCPUs (AMD EPYC).", "HSE06 single point with band energies (44 atoms, 12 k-points, bands at 1 k-point): 17 s on 16 vCPUs (AMD EPYC).", "r²SCAN+rVV10+SOC single point with band energies (44 atoms, 9 k-points, bands at 11 k-points, cell with vacuum): 42 s on 16 vCPUs (AMD EPYC).", "Together these used 2.5 vCPU-hours."]}}